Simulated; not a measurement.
{"formula": "Ba2CeAg2S5", "space_group": "C2/m", "property": "electric field gradients and quadrupole couplings", "method": {"name": "r²SCAN+rVV10", "program": "dft", "known_error": "In our tests on 74 crystals, 83 quadrupole couplings of various elements lay typically 10% from the measured ones, and within 25% four times in five, though small ones can be far off."}, "notes": ["The gradients are for atoms at rest. Vzz is the tensor's principal value of largest size. A coupling is the size of eQVzz/h, for the isotope's tabulated quadrupole moment Q (Stone, IAEA, INDC(NDS)-0833, 2021). A site's number counts its element's sites in the structure's order.", "Spin–orbit coupling is left out, which can move the gradients at and beside Ce. In our tests it moved some heavy elements' by next to nothing, and Bi's in Bi₂Se₃ by over half.", "The remaining notes are on the crystal's structure and ground state.", "r²SCAN leaves the 4f electron of trivalent Ce at the Fermi level, which can make an insulator a metal. A partly filled 4f shell has several states in r²SCAN, and a calculation can end in one that is up to 0.1 eV per atom above the lowest.", "r²SCAN+rVV10 puts Cu's and Ag's filled d levels too high, so such a compound's gap is typically 0.6 to 1.1 eV too narrow, and can close."], "caution": "Some of these results are doubtful; see the notes after them.", "values": {"sites": {"Ag": {"Vzz_1e21_V_per_m2": 6.32, "asymmetry": 0.29}, "Ba": {"Vzz_1e21_V_per_m2": 7.44, "asymmetry": 0.26, "isotope": "137Ba", "quadrupole_coupling_size_MHz": 42.4, "highest_NQR_line_MHz": 21.5}, "Ce": {"Vzz_1e21_V_per_m2": null}, "S1": {"Vzz_1e21_V_per_m2": 9.22, "asymmetry": 0.08, "Vzz_axis": "towards a neighbouring Ag", "isotope": "33S", "quadrupole_coupling_size_MHz": 15.5, "highest_NQR_line_MHz": 7.75}, "S2": {"Vzz_1e21_V_per_m2": -3.98, "asymmetry": 0.76, "Vzz_axis": "towards a neighbouring Ce", "isotope": "33S", "quadrupole_coupling_size_MHz": 6.68, "highest_NQR_line_MHz": 3.65}, "S3": {"Vzz_1e21_V_per_m2": 2.41, "asymmetry": 0.25, "Vzz_axis": "towards a neighbouring Ag", "isotope": "33S", "quadrupole_coupling_size_MHz": 4.05, "highest_NQR_line_MHz": 2.05}}}, "structure": {"cell": {"a": 13.86, "b": 4.206, "c": 9.842, "beta": 118.6}, "sites": [["Ag", "4i", 0.4234, 0, 0.6842], ["Ba", "4i", 0.168, 0, 0.7192], ["Ce", "2a", 0, 0, 0], ["S", "2d", 0, 0.5, 0.5], ["S", "4i", 0.1669, 0, 0.2939], ["S", "4i", 0.3898, 0, 0.0573]], "relaxed_in": "r²SCAN+rVV10", "starting_structure": "a calculated one, made by putting other elements into a structure from the Materials Project or the Crystallography Open Database and relaxing it with the learned potential PET-OMat"}, "ground_state": {"method": "r²SCAN+rVV10", "program": "dft", "energy_above_hull_meV_per_atom": 0, "magnetic_order": "none"}, "notes_on_the_results": {"notes": ["In 10²¹ V/m², Vzz comes out as −12.1 (asymmetry 0.98) at Ce. That isn't given as a value, since the f shell may be partly filled, and this calculation can't be relied on for which of its orbitals are filled.", "By Löwdin's projections, S1's p orbital along the axis of Vzz holds 1.57 electrons, and the two across it 1.66 each on average; S2's p orbital along the axis of Vzz holds 1.58 electrons, and the two across it 1.58 each on average; S3's p orbital along the axis of Vzz holds 1.58 electrons, and the two across it 1.57 each on average. These counts move charge from anions to cations, so they compare only between sites with like neighbours, and to about 0.03 electron. In our tests an imbalance of under 0.2 electron followed the gradient poorly.", "Where the asymmetry is near 1, Vzz's sign and axis say little.", "The remaining notes are on the crystal's structure and ground state.", "Its Ce comes out tetravalent, with no moment, which is doubtful in a compound without N, O, F or Cl: in our tests Ce was trivalent in all 30 such compounds that had a gap and a measured structure, though most of their formulas ask for that. So the real crystal, if it exists, may have moments on Ce, and then a narrower gap or none, whatever the method's usual error."]}, "run_times": {"this_property": ["r²SCAN+rVV10 single point with electric field gradients (10 atoms, 144 k-points): 32 s on 4 vCPUs (Intel Xeon).", "r²SCAN+rVV10 single point (10 atoms, 144 k-points): 42 s on 4 vCPUs (Intel Xeon).", "Together these used 4.9 vCPU-minutes."]}}